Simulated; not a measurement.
{"formula": "Fe10O11", "space_group": "P-1", "property": "band gap and magnetic moments under pressure", "method": {"name": "r²SCAN+U (U = 2.5 eV on Fe), from cells of slightly less and more volume with the shape and atoms relaxed, at 0 K", "program": "dft", "known_error": "In our tests of r²SCAN on nine mostly stiff crystals without moments, the gap's dE/d ln V was on average 1.0 eV from the measured one and its dE/dP 7 meV per GPa, though a soft crystal's error per GPa can be many times that, and those tests say nothing of a magnet's slopes."}, "notes": ["The remaining notes are on the crystal's structure and ground state.", "In our tests on oxides, the gap in r²SCAN with a U missed measured ones by 0.5 eV on average, and was about as often too wide as too narrow.", "r²SCAN+U can choose the wrong magnetic order, or give one to a crystal that really has none."], "caution": "The crystal's structure or ground state is in some doubt; see the notes after the results.", "values": {"gap_slope_with_pressure_meV_per_GPa": -7.1, "gap_slope_with_log_volume_eV": 1.17, "least_direct_gap_slope_with_log_volume_eV": null, "log_moment_slope_with_log_volume": 0.12, "hydrostatic_bulk_modulus_GPa": 166}, "structure": {"cell": {"a": 5.339, "b": 6.699, "c": 6.773, "alpha": 107.16, "beta": 99.28, "gamma": 104.33}, "sites": [["Fe", "2i", 0.0603, 0.6857, 0.9179], ["Fe", "2i", 0.1551, 0.0552, 0.7387], ["Fe", "2i", 0.2255, 0.402, 0.5641], ["Fe", "2i", 0.324, 0.7678, 0.3607], ["Fe", "2i", 0.4115, 0.1606, 0.1838], ["O", "1a", 0, 0, 0], ["O", "2i", 0.0809, 0.3748, 0.8282], ["O", "2i", 0.1752, 0.7235, 0.6535], ["O", "2i", 0.2567, 0.072, 0.4485], ["O", "2i", 0.3288, 0.447, 0.2904], ["O", "2i", 0.4409, 0.8397, 0.0965]], "relaxed_in": "r²SCAN+U (U = 2.5 eV on Fe)", "starting_structure": "a calculated one from the Materials Project"}, "ground_state": {"method": "r²SCAN+U", "program": "dft", "energy_above_hull_meV_per_atom": 51, "band_gap_eV": 0.95, "magnetic_order": "antiferromagnetic"}, "notes_on_the_results": {"notes": ["With 2% less and more volume (steps of 0.02 in ln V), and the shape and atoms relaxed, in the same magnetic order, the pressure changes by +3.48 and −3.16 GPa, which is a bulk modulus of 166 GPa. Each 1% of volume changes a by 0.33%, b by 0.29% and c by 0.39%, and the angles too.", "The r²SCAN+U gap changes by −21 meV when squeezed and by +26 meV when stretched, so dE/d ln V is 1.17 eV and dE/dP is −7.1 meV per GPa.", "The least direct gap is given no slope, since the cell folds the bands of a smaller one.", "The integral of the spin density's size, which is 1.87 μB per atom, changes by −0.25% when squeezed and by +0.25% when stretched, so d ln m/d ln V is 0.12.", "The remaining notes are on the crystal's structure and ground state.", "Another structure of this formula, one from the Materials Project in space group P-1 too but with its atoms arranged differently, lies 9 meV per atom below the crystal.", "The lowest calculated mixture of competing phases rests on the fitted energy of Fe, with which that metal's compounds are usually off by 0.1 eV for each of its atoms, and seldom by over 0.3. Alloys and other metal-rich compounds of Fe are left out in r²SCAN+U, and one of them might lower the mixture."]}, "run_times": {"this_property": ["r²SCAN+U relaxation in a fixed cell, 9 runs (42 atoms, 96 k-points, spin-polarised): from 1.9 min (2 steps) to 4.6 min (6 steps) on 16 vCPUs (AMD EPYC), summing to 32 min.", "r²SCAN+U single point with band energies, 3 runs (42 atoms, 96 k-points, bands at 40 k-points, spin-polarised): 64 to 91 s each on 16 vCPUs (AMD EPYC), summing to 3.8 min.", "Together these used 9.4 vCPU-hours."]}}